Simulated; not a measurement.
{"material": "amorphous SiO₂/largely crystalline HfO₂ with an oxide layer of 75% Lu and 25% Al", "family": "dipole layers between amorphous silica and largely crystalline hafnia", "design": {"dopant": "Al", "codopant": "Lu", "share": 75}, "added_cations_1e14_per_cm2": {"Al": 1.81, "Lu": 5.44}, "method": "Learned potentials made this structure. NEP89 quenched the two films, and PET-MAD relaxed them, and then, with every mass set to 25 u, melted the middle of the stack at 5000 K, held it at 3200 K for 4.5 ps, cooled it to 1400 K in 9 ps and then to 100 K, and relaxed it. r²SCAN at 500 eV (PAW, Γ point, dipole correction) then relaxed it for up to 12 steps, towards 0.12 eV/Å. Atoms tagged 0 stayed where the potentials put them, and those tagged 2 moved as one body. The undoped stacks' and crystalline oxides' values were calculated beforehand in the DFT code, with the same PAW files. A threshold shift is the vacuum step of a blank, which is the same stack with a layer of HfO₂, less this stack's.", "check_against_measurements": "This method missed its check: for six elements, differences between mean shifts were 0.32 V off, where 0.25 was allowed and predicting no change gives 0.44. That supports a large change's direction, and not its size. The other quantities are unchecked. Measured with Al alone, in other stacks: +40 mV for each 10¹⁴/cm² (Suarez-Segovia et al., IEEE Electron Device Letters), and +0.12 V for 0.56 nm of its oxide (Zheng et al., IEEE Transactions on Electron Devices, 2022). No measured shift was compared for Lu.", "limits": "There is no silicon channel, gate metal or fixed charge, and the layer was put at the interface by hand. The potentials have no explicit long-range electrostatics. PET-MAD's energies favour large dipoles more than r²SCAN's do, so it probably exaggerates differences between layers. The slab's free faces can set its gap. The melt's height is fixed by an assumed volume for each oxide, which the added thickness mostly repeats.", "note": "This is one small glass. Its step scatters from glass to glass by 0.6 to 1.2 V, depending on the layer, so only the mean of many is a prediction. A state's shares are as the DFT code divides it among the atoms, and another division would give other shares.", "zero_of_the_shifts": "The blank only adds HfO₂ to HfO₂, which should shift nothing, yet its vacuum step lies 0.26 ± 0.05 V from that of the stack with no layer, for an unknown cause. So the zero of these shifts is unsure by about that much, and those from the blank were mostly more negative than the measured ones. This layer's mean shift is negative from the blank and positive from the stack with no layer, so the calculation doesn't show which way it moves a threshold.", "threshold_shift_of_all_cells_V": {"mean": -0.116, "standard_error": 0.075, "cells": 128, "mean_from_the_stack_with_no_layer": 0.149}, "r2SCAN": {"vacuum_step_hafnia_less_silica_eV": -0.136, "slab_gap_eV": 3.467, "highest_filled_state_shares": {"O": 0.96, "Si": 0.0, "Hf": 0.04, "Lu": 0.0, "Al": 0.0}, "lowest_empty_state_shares": {"O": 0.45, "Si": 0.02, "Hf": 0.5, "Lu": 0.03, "Al": 0.01}, "threshold_shift_V": -0.862, "largest_force_left_eV_per_angstrom": 0.119, "dopants": {"Al": {"effective_coordination_number": 3.92, "oxygen_bond_angstrom": 1.755, "share_of_its_oxygens_on_Si": 0.25, "share_of_its_oxygens_on_Hf": 0.75}, "Lu": {"effective_coordination_number": 5.37, "oxygen_bond_angstrom": 2.217, "share_of_its_oxygens_on_Si": 0.56, "share_of_its_oxygens_on_Hf": 0.56}}, "Si_O_Si_bridges": 40, "oxygens_on_one_Si": 16, "O_O_bonds": 0}, "structure_from_the_learned_potentials": {"cell_angstrom": [10.5, 10.5, 29.0], "elements": "O O Si Si Si Si O Si O O O Si O O O O O O O O Si Si Si Si O O O O O O O Si O O O O O O Si O Si O O O Si Si Si Si O O Si Si Si O O O Si O O O O O O Si Si Si O O O O O O Hf O O O Hf O Hf O O Hf Hf O Hf O O O O Hf O Hf Hf O O O O O O O O O O O O O O O O Hf O O Hf Hf O Hf O O O O Hf Hf Hf O Hf Hf Hf Hf O O O O O O Hf O O O O Hf Hf O O Hf O Lu Al Lu O Lu Lu O O Al Lu O O O O Lu O O O O", "tags": "01000011111001110101001001000010001001101101101111101111101100010011000011211122222122212221112211222121211111121222211212121221121122211211212111111111111111111111", "positions_angstrom": [[1.488, 1.186, 7.026], [3.551, 1.091, 10.352], [5.208, 3.607, 6.37], [2.001, 6.512, 8.591], [0.108, 1.765, 7.72], [2.524, 10.424, 6.8], [9.247, 3.249, 11.278], [7.835, 0.582, 12.096], [3.153, 3.602, 10.91], [6.406, 7.259, 12.794], [5.092, 9.618, 15.687], [10.142, 4.735, 8.02], [2.964, 9.984, 8.319], [9.528, 4.875, 13.817], [5.235, 9.443, 9.825], [10.33, 5.155, 17.471], [0.076, 7.246, 5.226], [7.61, 9.931, 13.161], [6.92, 10.474, 6.239], [7.612, 7.54, 15.645], [5.449, 0.636, 6.572], [6.545, 5.991, 6.512], [4.103, 4.803, 11.365], [3.738, 6.014, 6.235], [5.057, 3.62, 7.986], [6.739, 3.817, 9.956], [7.717, 6.801, 5.756], [5.443, 2.107, 5.893], [2.614, 6.814, 5.402], [1.752, 9.341, 5.868], [2.126, 7.137, 10.084], [5.653, 4.68, 9.05], [9.348, 0.839, 7.211], [1.266, 7.563, 7.595], [7.489, 8.129, 10.572], [9.539, 5.99, 7.2], [3.376, 6.123, 7.82], [2.002, 8.228, 12.664], [8.214, 4.299, 10.468], [9.103, 8.836, 6.341], [7.683, 7.158, 11.856], [0.013, 1.718, 9.359], [10.342, 3.314, 7.24], [9.482, 0.869, 11.887], [4.316, 0.454, 16.155], [9.23, 7.217, 6.156], [2.886, 2.098, 11.468], [6.696, 6.678, 16.647], [4.664, 5.457, 10.019], [9.066, 4.516, 9.153], [10.261, 1.952, 10.942], [4.172, 0.146, 9.198], [1.98, 6.948, 11.693], [5.792, 7.391, 17.795], [7.96, 5.619, 11.324], [7.226, 1.977, 12.704], [10.088, 6.26, 13.282], [7.96, 9.428, 8.436], [1.255, 2.018, 11.579], [7.299, 0.29, 10.604], [6.523, 4.466, 5.944], [3.907, 4.44, 5.807], [3.986, 0.092, 6.053], [6.923, 9.432, 9.78], [1.427, 7.761, 5.978], [8.323, 10.082, 7.009], [5.278, 4.471, 12.407], [3.31, 6.029, 12.117], [5.176, 6.732, 6.045], [1.083, 5.178, 8.631], [6.45, 5.825, 8.162], [5.37, 0.556, 8.192], [7.282, 6.911, 19.693], [10.453, 8.398, 18.24], [7.392, 4.192, 21.951], [4.057, 5.197, 18.126], [5.606, 9.363, 18.593], [8.713, 5.444, 20.036], [7.393, 7.973, 23.33], [0.397, 6.726, 21.749], [3.892, 4.198, 21.961], [5.643, 5.309, 22.234], [3.89, 7.976, 23.336], [2.138, 4.094, 16.531], [5.643, 0.065, 22.243], [0.392, 4.197, 21.96], [9.142, 1.427, 23.723], [5.434, 0.116, 20.083], [2.141, 1.432, 23.73], [3.892, 2.728, 23.354], [5.642, 1.429, 23.72], [1.575, 4.474, 18.492], [8.873, 4.242, 18.452], [0.416, 2.041, 14.589], [2.142, 9.124, 23.767], [2.142, 3.877, 23.774], [2.281, 5.61, 20.011], [9.442, 0.294, 19.994], [9.139, 3.872, 23.772], [0.395, 9.451, 21.95], [3.885, 1.479, 21.767], [7.927, 6.151, 17.656], [2.141, 6.682, 23.714], [0.492, 0.475, 17.666], [7.391, 1.474, 21.765], [6.898, 3.877, 17.76], [5.586, 7.976, 20.176], [5.064, 2.684, 19.143], [8.617, 1.138, 15.378], [7.251, 2.131, 16.664], [9.29, 9.395, 16.191], [3.88, 6.727, 21.75], [8.946, 10.081, 18.223], [0.394, 7.974, 23.335], [5.644, 9.12, 23.762], [2.142, 0.07, 22.248], [7.392, 9.447, 21.944], [1.444, 9.191, 15.66], [5.608, 5.831, 15.808], [3.891, 9.451, 21.951], [3.446, 5.585, 16.21], [0.392, 2.727, 23.355], [3.828, 1.342, 19.632], [9.144, 6.677, 23.702], [0.526, 1.529, 19.629], [9.142, 5.308, 22.234], [2.142, 5.314, 22.239], [3.998, 6.735, 19.663], [0.025, 3.494, 19.42], [5.645, 3.874, 23.773], [8.833, 2.169, 17.935], [4.119, 0.256, 17.798], [5.64, 6.68, 23.701], [0.394, 1.479, 21.768], [7.392, 2.725, 23.351], [3.936, 4.304, 14.67], [5.739, 5.43, 19.989], [9.141, 9.118, 23.76], [2.289, 2.628, 19.002], [0.135, 0.395, 15.711], [9.144, 0.064, 22.244], [3.475, 8.463, 18.801], [7.391, 6.721, 21.747], [1.802, 8.772, 17.708], [3.534, 2.022, 12.95], [5.555, 2.846, 13.802], [1.837, 7.967, 14.407], [7.283, 9.618, 15.169], [0.331, 6.994, 14.585], [4.963, 6.228, 13.723], [2.396, 2.752, 14.808], [7.036, 0.09, 17.423], [9.043, 7.386, 12.736], [5.462, 4.232, 18.694], [9.758, 7.108, 16.57], [1.996, 6.858, 17.196], [2.843, 0.92, 15.651], [3.277, 7.058, 14.811], [2.054, 0.254, 20.069], [8.965, 2.865, 13.859], [0.695, 6.04, 12.081], [7.267, 3.362, 15.048], [5.336, 1.704, 15.768], [7.744, 8.723, 18.998]]}, "structure_after_r2SCAN": {"cell_angstrom": [10.5, 10.5, 29.0], "elements": "O O Si Si Si Si O Si O O O Si O O O O O O O O Si Si Si Si O O O O O O O Si O O O O O O Si O Si O O O Si Si Si Si O O Si Si Si O O O Si O O O O O O Si Si Si O O O O O O Hf O O O Hf O Hf O O Hf Hf O Hf O O O O Hf O Hf Hf O O O O O O O O O O O O O O O O Hf O O Hf Hf O Hf O O O O Hf Hf Hf O Hf Hf Hf Hf O O O O O O Hf O O O O Hf Hf O O Hf O Lu Al Lu O Lu Lu O O Al Lu O O O O Lu O O O O", "tags": "01000011111001110101001001000010001001101101101111101111101100010011000011211122222122212221112211222121211111121222211212121221121122211211212111111111111111111111", "positions_angstrom": [[1.488, 1.186, 7.026], [3.522, 1.084, 10.328], [5.208, 3.607, 6.37], [2.001, 6.512, 8.591], [0.108, 1.765, 7.72], [2.524, 10.424, 6.8], [9.213, 3.248, 11.265], [7.784, 0.553, 12.05], [3.15, 3.576, 10.899], [6.39, 7.268, 12.83], [5.046, 9.573, 15.395], [10.142, 4.735, 8.02], [2.964, 9.984, 8.319], [9.434, 4.794, 13.751], [5.216, 9.437, 9.817], [10.124, 4.846, 17.422], [0.076, 7.246, 5.226], [7.598, 9.818, 13.015], [6.92, 10.474, 6.239], [7.534, 7.248, 15.589], [5.449, 0.636, 6.572], [6.545, 5.991, 6.512], [4.095, 4.775, 11.369], [3.738, 6.014, 6.235], [5.057, 3.62, 7.986], [6.735, 3.793, 9.929], [7.717, 6.801, 5.756], [5.443, 2.107, 5.893], [2.614, 6.814, 5.402], [1.752, 9.341, 5.868], [2.11, 7.128, 10.081], [5.653, 4.68, 9.05], [9.348, 0.839, 7.211], [1.266, 7.563, 7.595], [7.448, 8.118, 10.556], [9.539, 5.99, 7.2], [3.376, 6.123, 7.82], [1.912, 8.158, 12.655], [8.192, 4.302, 10.456], [9.103, 8.836, 6.341], [7.644, 7.158, 11.85], [0.01, 1.72, 9.357], [10.342, 3.314, 7.24], [9.433, 0.878, 11.867], [4.244, 0.318, 16.034], [9.23, 7.217, 6.156], [2.866, 2.075, 11.454], [6.549, 6.444, 16.576], [4.663, 5.442, 10.028], [9.065, 4.53, 9.153], [10.233, 1.958, 10.938], [4.172, 0.146, 9.198], [1.931, 6.888, 11.68], [5.594, 7.274, 17.584], [7.889, 5.624, 11.288], [7.136, 1.907, 12.698], [10.04, 6.163, 13.215], [7.96, 9.428, 8.436], [1.229, 2.023, 11.588], [7.274, 0.309, 10.54], [6.523, 4.466, 5.944], [3.907, 4.44, 5.807], [3.986, 0.092, 6.053], [6.904, 9.427, 9.763], [1.427, 7.761, 5.978], [8.323, 10.082, 7.009], [5.261, 4.448, 12.421], [3.273, 5.992, 12.1], [5.176, 6.732, 6.045], [1.083, 5.178, 8.631], [6.45, 5.825, 8.162], [5.37, 0.556, 8.192], [7.051, 6.624, 19.668], [10.198, 8.043, 18.195], [7.121, 3.925, 21.898], [3.89, 5.008, 18.021], [5.46, 9.134, 18.534], [8.49, 5.174, 20.013], [7.122, 7.706, 23.277], [0.126, 6.46, 21.695], [3.621, 3.931, 21.907], [5.372, 5.042, 22.181], [3.62, 7.709, 23.283], [1.949, 3.93, 16.439], [5.372, -0.202, 22.19], [0.121, 3.93, 21.907], [8.871, 1.16, 23.67], [5.188, -0.125, 20.023], [1.87, 1.165, 23.677], [3.621, 2.461, 23.301], [5.372, 1.162, 23.667], [1.37, 4.139, 18.423], [8.676, 3.965, 18.45], [0.261, 1.879, 14.61], [1.872, 8.858, 23.714], [1.871, 3.61, 23.72], [2.058, 5.298, 19.92], [9.175, 0.031, 19.902], [8.868, 3.606, 23.719], [0.124, 9.184, 21.897], [3.614, 1.212, 21.714], [7.664, 5.816, 17.639], [1.87, 6.415, 23.66], [0.34, 0.083, 17.659], [7.12, 1.208, 21.712], [6.682, 3.418, 17.901], [5.34, 7.718, 20.067], [4.584, 2.627, 19.435], [8.451, 0.882, 15.242], [7.192, 1.846, 16.606], [9.165, 9.154, 16.094], [3.609, 6.46, 21.697], [8.787, 9.675, 18.175], [0.123, 7.708, 23.282], [5.373, 8.853, 23.709], [1.871, -0.197, 22.195], [7.121, 9.18, 21.891], [1.324, 9.089, 15.617], [5.48, 5.576, 15.725], [3.62, 9.185, 21.897], [3.246, 5.437, 16.14], [0.121, 2.46, 23.302], [3.572, 1.053, 19.562], [8.872, 6.41, 23.649], [0.252, 1.269, 19.559], [8.871, 5.041, 22.181], [1.871, 5.048, 22.186], [3.742, 6.497, 19.618], [-0.183, 3.255, 19.442], [5.374, 3.607, 23.72], [8.846, 1.934, 17.778], [4.055, 0.036, 17.669], [5.37, 6.413, 23.648], [0.123, 1.212, 21.714], [7.121, 2.458, 23.298], [3.731, 4.215, 14.57], [5.494, 5.213, 19.924], [8.87, 8.851, 23.707], [1.987, 2.25, 18.756], [-0.061, 0.198, 15.695], [8.873, -0.203, 22.19], [3.21, 8.201, 18.703], [7.12, 6.454, 21.693], [1.541, 8.586, 17.675], [3.521, 1.943, 12.916], [5.474, 2.816, 13.866], [1.764, 7.875, 14.397], [7.205, 9.343, 14.998], [0.299, 6.84, 14.522], [4.904, 6.214, 13.725], [2.243, 2.606, 14.728], [6.931, -0.177, 17.352], [9.031, 7.338, 12.696], [5.219, 3.964, 18.686], [9.693, 6.754, 16.486], [1.675, 6.699, 16.991], [2.781, 0.803, 15.547], [3.217, 7.0, 14.804], [1.799, 0.003, 20.028], [8.886, 2.754, 13.85], [0.655, 5.94, 12.018], [7.241, 3.22, 15.1], [5.232, 1.63, 15.777], [7.522, 8.434, 18.994]]}, "run_times": ["melt and quench of 2 cells with the learned potential PET-MAD, 64 runs (164 atoms): 2,341 to 5,345 s each on 4 vCPUs (AMD EPYC, Intel Xeon).", "r²SCAN relaxation, 128 runs (164 atoms): 129 to 1,800 s each on 16 vCPUs (AMD EPYC, Intel Xeon).", "HSE06 single point, 4 runs (164 atoms): 453 to 1,175 s each on 16 vCPUs (AMD EPYC, Intel Xeon)."]}